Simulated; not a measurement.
{"formula": "Ba3AlS5", "space_group": "I4/mcm", "property": "magnetocrystalline anisotropy and orbital moments", "method": {"name": "r²SCAN with spin–orbit coupling, in the projected form, by second variation, summed by tetrahedra, without the spins' canting", "program": "dft", "known_error": "On 20 ferromagnetic metals in our tests, given their measured structures and orders, it had the measured easy direction for 16 and the anisotropy constant within a factor of two for 10, but another order can reverse its sign. r²SCAN has no unique form for spins that can tilt. On 60 random magnets with small cells, in the DFT code but with smearing, older PAW data and coarser k-meshes, the spin–orbit part in its multicollinear form, which we trust less, differed from the projected form's by a median of 21%, and had the other sign for 6."}, "notes": ["These values belong to the calculated collinear order, which may well not be the real one, and another order would have others.", "The anisotropy is for 0 K, and includes the dipolar energy. We haven't tested the orbital moments against measurements.", "An element's sites are numbered as they come in the structure.", "The remaining notes are on the crystal's structure and ground state.", "r²SCAN+rVV10 can give a metal moments that are too large, or that the real one lacks, and can choose the wrong order."], "values": {"anisotropy_constant_MJ_per_m3": -0.03, "anisotropy_energy_meV_per_magnetic_atom": -0.045, "easy_plane_at_right_angles_to": "c", "direction_is_clear_of_the_k_point_error": false, "orbital_moments_μB": {"spins along c": {"S1": 0.038, "S2": 0.008}, "spins along a": {"S1": 0.033, "S2": 0.006}}}, "structure": {"cell": {"a": 8.384, "c": 13.736}, "sites": [["Ba", "4a", 0, 0, 0.25], ["Ba", "8h", 0.1606, 0.6606, 0], ["Al", "4b", 0, 0.5, 0.25], ["S", "4c", 0, 0, 0], ["S", "16l", 0.1481, 0.6481, 0.35]], "relaxed_in": "r²SCAN+rVV10", "starting_structure": "a calculated one from the Alexandria database"}, "ground_state": {"method": "r²SCAN+rVV10", "program": "dft", "energy_above_hull_meV_per_atom": 88, "magnetic_order": "ferromagnetic"}, "notes_on_the_results": {"notes": ["Spin–orbit coupling is added to the collinear state by second variation. In r²SCAN the spin moments within atomic spheres are S1 0.37, S2 0.08 μB.", "The spins come out lying in the plane at right angles to c. Along c they cost 0.045 meV per magnetic atom more, so K = −0.0297 MJ/m³, to within about 0.0272 from the k-points and how they are summed. K is too near its error, so which direction is easier isn't settled.", "In meV per magnetic atom, the energy along a less that along c is made of −0.127 from spin–orbit coupling in second variation with smearing, +0.082 from removing the smearing and +0.000 from the dipolar fields between the atoms (without a sample's shape). Half the change in each element's spin–orbit energy is Ba −0.042, Al +0.000, S −0.057. That splits what two elements cause together equally between them, and would add up to the first part if second order were exact. The shares leave out what removing the smearing adds, so they are at best a rough guide to which element causes the anisotropy.", "Orbital moments are means over a site's atoms, projected on orthogonalised (Löwdin) atomic orbitals, in second variation, and positive where parallel to the atom's spin.", "The dipolar part is summed over the spin density of the run without spin–orbit coupling. It leaves out each atom's field on itself, taking an atom to be all the points that lie nearest to it.", "In its projected form, r²SCAN sees the spin density only along the direction that is being tested, so a tilt of the spins away from that direction has no exchange field. Symmetry lets the spins cant when they lie along some of these directions. The projected form leaves out the energy of that canting, which can exceed the whole anisotropy, and reverse its sign.", "The finest k-mesh has 600 points. The directions' energies are summed on it by tetrahedra, which have no smearing but converge more slowly with the k-mesh. The density, the spin and orbital moments and the elements' shares have a Gaussian smearing of 0.1 eV. The PAW data and the cutoff, of 363 eV, are the defaults of the DFT code."]}, "run_times": {"this_property": ["r²SCAN single point (18 atoms, 75 k-points, spin-polarised): 18 s on 4 vCPUs (Intel Xeon).", "NumPy and SciPy, dipolar sum over the spin density: 17 s on 4 vCPUs (Intel Xeon).", "r²SCAN single point with force-theorem magnetic anisotropy, continued from the converged state (18 atoms, 75 k-points, 600-point k-mesh for the non-self-consistent bands, spin-polarised): 2.5 min on 4 vCPUs (Intel Xeon).", "Together these used 12 vCPU-minutes."]}}